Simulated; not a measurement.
{"formula": "FeAsO4", "space_group": "Imma", "property": "dielectric response", "method": {"name": "r²SCAN+U (U = 2.5 eV on Fe) finite displacements for the vibrations and the Born charges, by forces and Berry phases, and HSE06 perturbation theory for the electronic permittivity, at 0 K, in its magnetic order", "program": "dft", "known_error": "In our tests of this method on magnetic insulators in which HSE06 gave a value, most of them with a U, the electronic permittivity was typically 5% from the measured one (12 crystals, whose mean errors reached 10%), and the static one typically 7% (15, many measured at room temperature, whose mean errors reached 21%)."}, "notes": ["Perturbation theory here doesn't take r²SCAN with spin, so the electronic permittivity is HSE06's, on the same structure.", "The indices and the reflectance, at normal incidence, hold well below the gap and above the vibrations, and the polarisability is by Clausius and Mossotti's relation. A single permittivity is a mean over directions, and the single index and the reflectance follow from the mean electronic permittivity. The principal indices are listed lowest first, and the birefringence is their spread.", "Tensors have x along a and y in the plane of a and b, and a Born tensor is that of the atom at its site's listed position, with a row for each direction of the field. An element's sites are numbered in the structure's order.", "The listed frequencies are harmonic, at Γ and transverse, with each degenerate set given once. Stability away from Γ wasn't calculated.", "The remaining notes are on the crystal's structure and ground state.", "A real form can lie above another if it is made at high pressure or temperature. DFT can also misrank two forms, as r²SCAN puts rutile above anatase, and hcp Co above bcc.", "In our tests on oxides, the gap in r²SCAN with a U missed measured ones by 0.5 eV on average, and was about as often too wide as too narrow.", "r²SCAN+U can choose the wrong magnetic order, or give one to a crystal that really has none."], "structure": {"cell": {"a": 10.82, "b": 13.55, "c": 6.554}, "sites": [["Fe", "4a", 0, 0, 0], ["Fe", "8g", 0.25, 0.136, 0.25], ["As", "4e", 0, 0.25, 0.0692], ["As", "8g", 0.25, 0.5731, 0.25], ["O", "8h", 0, 0.1447, 0.9373], ["O", "8i", 0.1275, 0.25, 0.2245], ["O", "16j", 0.1361, 0.0156, 0.2093], ["O", "16j", 0.2185, 0.1395, 0.5449]], "relaxed_in": "r²SCAN+U (U = 2.5 eV on Fe)", "starting_structure": "a measured one from the Crystallography Open Database"}, "values": {"static_permittivity": 10.2, "electronic_permittivity": 3.57, "ionic_permittivity": 6.58, "refractive_index": 1.89, "principal_refractive_indices": [1.813, 1.926, 1.93], "birefringence": 0.117, "reflectance_below_the_gap": 0.095, "electronic_polarisability_Å3_per_formula_unit": 8.83, "static_permittivity_tensor": [[10.9, 0, 0], [0, 9.52, 0], [0, 0, 10.0]], "electronic_permittivity_tensor": [[3.29, 0, 0], [0, 3.72, 0], [0, 0, 3.71]], "born_charges_e": [{"site": "Fe1", "mean": 4.12, "tensor": [[5.0, 0, 0], [0, 4.18, -0.42], [0, 0.75, 3.19]]}, {"site": "Fe2", "mean": 3.93, "tensor": [[2.84, 0, 0.35], [0, 4.28, 0], [0.19, 0, 4.67]]}, {"site": "As1", "mean": 4.08, "tensor": [[4.69, 0, 0], [0, 4.71, 0], [0, 0, 2.83]]}, {"site": "As2", "mean": 3.86, "tensor": [[3.11, 0, 0.46], [0, 3.51, 0], [0.32, 0, 4.97]]}, {"site": "O1", "mean": -1.93, "tensor": [[-1.37, 0, 0], [0, -3.35, -0.43], [0, -0.55, -1.07]]}, {"site": "O2", "mean": -2.21, "tensor": [[-2.85, 0, -0.9], [0, -2.47, 0], [-0.73, 0, -1.3]]}, {"site": "O3", "mean": -2.0, "tensor": [[-2.39, 0.1, -0.84], [0.04, -1.95, -0.02], [-0.89, -0.06, -1.66]]}, {"site": "O4", "mean": -1.88, "tensor": [[-0.9, -0.01, 0.05], [0.02, -1.25, 0.61], [0.07, 0.6, -3.48]]}], "infrared_active_frequencies_cm-1": [98, 104, 116, 125, 155, 159, 169, 179, 199, 205, 211, 230, 235, 236, 256, 264, 277, 287, 324, 326, 327, 343, 364, 370, 377, 405, 414, 422, 432, 462, 473, 478, 568, 662, 683, 726, 760, 762, 853, 864, 878, 880, 919], "permittivity_that_each_adds": [0.0, 0.08, 0.0, 0.01, 0.0, 0.07, 0.15, 0.01, 1.48, 0.15, 0.04, 0.08, 0.08, 0.06, 0.34, 0.1, 0.07, 0.15, 0.0, 0.26, 0.89, 0.38, 0.19, 0.02, 0.14, 0.04, 0.0, 0.06, 0.29, 0.04, 0.5, 0.05, 0.04, 0.19, 0.03, 0.15, 0.05, 0.07, 0.1, 0.0, 0.24, 0.0, 0.03], "other_optical_frequencies_cm-1": [66, 106, 115, 116, 118, 119, 138, 147, 172, 179, 179, 184, 188, 195, 198, 200, 208, 225, 237, 256, 259, 264, 269, 281, 282, 289, 299, 311, 333, 356, 361, 367, 379, 385, 397, 403, 415, 425, 427, 432, 435, 446, 469, 470, 488, 544, 551, 559, 666, 727, 748, 753, 767, 797, 811, 871, 874, 874, 900, 903, 915, 937], "highest_polar_longitudinal_frequency_cm-1": 990}, "ground_state": {"method": "r²SCAN+U", "program": "dft", "energy_above_hull_meV_per_atom": 13, "magnetic_order": "antiferromagnetic"}, "notes_on_the_results": {"notes": ["Of the 6.58 that the ions add to the mean permittivity, 1.48 comes from the vibration at 199 cm⁻¹ (kinetic energy 52% O and 47% Fe) and 0.89 from that at 327 cm⁻¹ (47% Fe, 43% O and 11% As). The lowest vibration that adds 0.1 or more is at 169 cm⁻¹ (46% Fe, 34% O and 20% As), and adds 0.15. The polar vibrations' mean frequency, weighted by what each adds and taken over inverse squares, is 275 cm⁻¹. That leaves out those under 159 cm⁻¹, which together add only 0.09.", "The lowest optical vibration's kinetic energy is 41% As, 31% O and 28% Fe, and the highest one's 90% O.", "The structure's symmetry forbids piezoelectricity.", "For comparison, the crystal was relaxed again and calculated wholly in PBEsol, with a U of 3.5 eV on Fe. Its volume there is 0.1% larger. Its gap on the k-mesh is then 1.93 eV. That gives a mean electronic permittivity of 4.52 and a static one of 12.3, with the lowest vibration at 63 cm⁻¹. That relaxation, and any run in PBEsol with phonons or Berry phases, count in this record's times, but not in its values.", "The remaining notes are on the crystal's structure and ground state.", "The crystal lies 13 meV per atom above another structure of this formula, one from our own calculations in space group Pbcn."]}, "run_times": {"this_property": ["r²SCAN+U finite-difference Γ-point phonons with their ground state (72 atoms, 16 k-points, spin-polarised): 27 min on 16 vCPUs (Intel Xeon).", "r²SCAN+U single point with Berry-phase polarisation, 32 runs (72 atoms, 45 k-points, spin-polarised): 64 s to 7.9 min each on 16 vCPUs, summing to 1.7 h.", "HSE06 single point (72 atoms, 6 k-points, spin-polarised): 1.9 min on 16 vCPUs (AMD EPYC).", "HSE06 DFPT permittivity and Born charges with their ground state (72 atoms, 6 k-points, further k-points of its own for the field's response, spin-polarised): 19 min on 32 vCPUs (Intel Xeon).", "PBEsol+U single point, 2 runs (72 atoms, spin-polarised): 17 s (12 k-points) and 30 s (54 k-points) on 16 vCPUs (AMD EPYC).", "PBEsol+U relaxation (72 atoms, 12 k-points, spin-polarised, 5 steps): 26 s on 16 vCPUs (AMD EPYC).", "PBEsol+U single point with band energies, 3 runs (72 atoms, 54 k-points, spin-polarised): from 64 s (bands at 7 k-points) to 99 s (bands at 41 k-points) on 16 vCPUs (AMD EPYC), summing to 4.0 min.", "PBEsol+U DFPT Γ-point phonons, permittivity and Born charges with their ground state (72 atoms, 16 k-points, further k-points of its own for the field's response, spin-polarised): 20 min on 16 vCPUs (Intel Xeon).", "Together these used 52 vCPU-hours."]}}